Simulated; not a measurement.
{"fragment": "NH2", "formula": "H2N", "face": "θ-CuAl₂(101)", "about": "Part of a network of reactions for the thermal atomic layer deposition of CuAl2 on itself. The slab was cut from the crystal at rev-vdW-DF2's lattice (a = 6.044, c = 4.870 Å), and is 6.3 Å thick, with its lowest 42% of atoms held and Al and Cu outermost. In rev-vdW-DF2 its surface energy is 20% above that of the lowest face that was tried, (001), at chemical potentials midway between those of the film's equilibria with its two neighbouring solids. In rev-vdW-DF2's tests of this slab with Cl, CO and an adatom, a finer k-mesh than the energies' moved an energy of adsorption by up to 0.03 eV (2.5%), a wider cell (where the site was the same) by 0.01 eV (1.1%), and more held layers by 0.11 eV (10.4%), where the percentages are of those energies' mean size. By rev-vdW-DF2's static energies this ending would take up more Al even at the film's Al-poor limit, so a lone fragment here binds to a face that would probably be partly covered. The film is taken to be this form of the crystal, though it may grow in another, or be amorphous.", "method": "Plane-wave PAW DFT. rev-vdW-DF2 made the structures and vibrations, from starts that learned potentials proposed, and r²SCAN+rVV10, optB88-vdW and RPBE are single points on those structures. optB88-vdW is close kin to rev-vdW-DF2, so their agreement shows little, and RPBE has no dispersion, so it binds large fragments too weakly. A star marks what is adsorbed. Each fragment is alone in its cell on a clean face, where a film that grows is crowded and rough. Energies are electronic, with no zero-point energy unless they say so. The slab is Al48Cu24, with its lowest 30 atoms held, in a cell of 1.41 nm² by 22.5 Å, with a dipole correction. Its k-mesh is 2×2 shifted for structures and 3×3 shifted for energies, which are extrapolated from a Gaussian smearing of 0.2 eV. Each energy had a search for lower electronic states. rev-vdW-DF2's also tested for a magnet, and the other methods have spin only where it found one. Free molecules and solids were relaxed in rev-vdW-DF2 too, in cells and meshes of their own, and each method has one cutoff for them and the slab. Atoms count as bonded within 1.22 times the sum of their covalent radii plus 0.1 Å, and hollows of different stacking aren't told apart. Wavenumbers are with the slab held still, so by the reduced mass the stretch of a bond to one of its atoms is too low, by up to about half where that atom is much the lighter.", "search": "The learned potential PET-MAD relaxed 32 starts, which were made by docking it at random sites. It then tried 16 changes to the lowest. Another learned potential relaxed 96 more starts. DFT relaxed 3 of the proposed structures.", "known_errors": ["Against 9 binding energies of H, O and small molecules on Ru, Rh and Ir, derived from measurements, the mean absolute error was 0.33 eV (29% of the mean size) in rev-vdW-DF2, 0.49 (43%) in r²SCAN+rVV10, 0.33 (29%) in optB88-vdW and 0.29 (25%) in RPBE. In rev-vdW-DF2, all of them were too strong. RPBE's error is mostly that of NH₃ and two alkanes, which it binds too weakly or not at all. In rev-vdW-DF2, 7 differences between them of over 0.2 eV (0.61 on average) were 25% off, and 100% had the right sign. So rev-vdW-DF2 missed our pass mark (0.2 eV and 25%, with differences under 50% off and 85% right in sign). Trends between faces are barely tested. No measured case had a halogen, a precursor or a large ligand, or was on Mo or a compound.", "A random 75 early fragments were searched again, about three times as hard and from another seed. In rev-vdW-DF2 that found a state over 0.1 eV lower (3% of a mean formation energy) in 6 of them, by at most 0.8 eV. The larger ones among them had had about 50 to 65 starts on PET-MAD, where later ones have 112."], "formation_energy_eV": {"reaction": "NH3(g) → NH2* + 0.5 H2(g)", "rev-vdW-DF2": -0.95, "r²SCAN+rVV10": -1.13, "optB88-vdW": -0.99, "RPBE": -0.57, "range": "0.56 eV, 62% of their mean size (0.18 eV without RPBE)", "signs": "agree"}, "in_rev-vdW-DF2": {"bonded": "N to 1 Al and 1 Cu", "bonds_to_the_slab_Å": {"N1–Al(s)": [1.88], "N1–Cu(s)": [2.08]}, "own_bonds_Å": {"N1–H2": 1.02, "N1–H3": 1.02}, "bader_charge_e": -0.69, "bader_charges_e": {"N1": -1.42, "H2": 0.36, "H3": 0.36}, "work_function_eV": {"clean": 4.6, "with_it": 4.29}, "d_band_centre_of_the_bonded_atoms_when_clean_eV": -3.3, "largest_move_of_a_slab_atom_Å": 0.17, "wavenumbers_cm-1": "117 298 499 546 679 703 1511 3368 3451", "poses_and_their_eV_above_it_on_the_structures_mesh": [["N to 1 Al and 1 Cu", 0.0], ["N to 2 Al", 0.15]], "structure_Å": "N1 0.00 0.00 1.29; H2 0.77 0.39 1.84; H3 -0.64 -0.45 1.95; Cu(s) 0.72 -1.25 -0.21; Al(s) -0.75 1.06 -0.08"}, "run_times": ["a search for a fragment's poses with the learned potential PET-MAD (75 atoms): 115 s on 16 vCPUs (AMD EPYC).", "relaxations with a learned potential, and not DFT (75 atoms): 12 s on one shared H100.", "rev-vdW-DF2 relaxation of a slab, 4 runs (72 to 75 atoms): 39 to 130 s each on 16 vCPUs (AMD EPYC, Intel Xeon).", "rev-vdW-DF2 single point on a slab, with a search for lower electronic states, 3 runs (72 to 75 atoms): 18 to 353 s each on 16 vCPUs (AMD EPYC, Intel Xeon).", "r²SCAN+rVV10 single point on a slab, with a search for lower electronic states, 2 runs (72 to 75 atoms): 152 to 252 s each on 16 vCPUs (Intel Xeon).", "optB88-vdW single point on a slab, with a search for lower electronic states, 2 runs (72 to 75 atoms): 28 to 36 s each on 16 vCPUs (AMD EPYC).", "RPBE single point on a slab, with a search for lower electronic states, 2 runs (72 to 75 atoms): 21 to 87 s each on 16 vCPUs (AMD EPYC, Intel Xeon).", "rev-vdW-DF2 force constants of an adsorbate by finite differences in the DFT code (75 atoms): 339 s on 16 vCPUs (Intel Xeon)."]}